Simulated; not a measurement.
{"formula": "Cs3HIBr", "space_group": "P2_1/m", "property": "effective masses", "method": {"name": "r²SCAN+rVV10 without spin–orbit coupling or phonons, as the bare bands' conductivity masses, averaged over each edge's carriers at 300 K", "program": "The DFT code and BoltzTraP2 26.3.1", "known_error": "We have no test on bands as narrow as its holes', whose masses depend strongly on the functional, and whose real carriers often hop as small polarons, while in our tests the electrons' masses of 12 semiconductors were 8% off HSE06's."}, "notes": ["A carrier's mass is the harmonic mean over directions.", "The distance to the next band is the least at one k-point, among the states within 0.1 eV of the edge.", "Spin–orbit coupling splits a degenerate valence top, and can make the holes' density-of-states mass lighter.", "Values are capped at 50 mₑ. A heavier mass is only rough, and the interpolation's noise can make it far too light.", "Coordinates of k are in the reciprocal axes of the conventional cell.", "The remaining notes are on the crystal's structure and ground state.", "The gap in r²SCAN+rVV10 is typically 20 to 30% too narrow, by our tests."], "values": {"electron_mass_mₑ": 0.69, "electron_masses_by_direction_mₑ": {"along b": 0.5, "at 21° from [101]": 0.65, "at 4° from [10−1]": 1.2}, "electron_density_of_states_mass_mₑ": 0.73, "effective_density_of_conduction_states_at_300_K_per_cm3": 1.6e+19, "conduction_bottom_at": "Γ", "distance_to_the_next_conduction_band_eV": 0.11, "hole_mass_mₑ": 5.6, "hole_masses_by_direction_mₑ": {"along b": 2.0, "at 6° from the normal to the ab plane": 48, "at 6° from a": "over 50"}, "hole_density_of_states_mass_mₑ": 12, "effective_density_of_valence_states_at_300_K_per_cm3": 1e+21, "valence_top_at": "zone-boundary point k = (0, 0.5, 0.5)", "distance_to_the_next_valence_band_eV": 0.0}, "structure": {"cell": {"a": 8.509, "b": 5.465, "c": 11.296, "beta": 102.89}, "sites": [["Cs", "2e", 0.0291, 0.25, 0.1573], ["Cs", "2e", 0.1912, 0.25, 0.5544], ["Cs", "2e", 0.5457, 0.25, 0.1994], ["H", "2e", 0.8786, 0.25, 0.3605], ["I", "2e", 0.6862, 0.25, 0.6696], ["Br", "2e", 0.2524, 0.25, 0.9136]], "relaxed_in": "r²SCAN+rVV10", "starting_structure": "a calculated one from the Alexandria database"}, "ground_state": {"method": "r²SCAN+rVV10", "program": "dft", "energy_above_hull_meV_per_atom": 42, "magnetic_order": "none"}, "notes_on_the_results": {"notes": ["Holes, whose edge lies at the zone-boundary point k = (0, 0.5, 0.5): 1.98 mₑ along b, 47.6 at 6° from the normal to the ab plane and 120 at 6° from a, with a harmonic mean of 5.62. Their density-of-states mass, with all bands and valleys, is 12.0 mₑ. Two bands meet at the edge, to within 5 meV."]}, "run_times": {"this_property": ["r²SCAN+rVV10 single point with band energies, 5 runs (12 atoms, 18 k-points): from 9 s (bands at 212 k-points) to 42 s (bands at 320 k-points) on 16 vCPUs, summing to 1.9 min.", "r²SCAN+rVV10 single point with band energies (12 atoms, 18 k-points, bands at 1 k-point): 17 s on 4 vCPUs (Intel Xeon).", "BoltzTraP2, band interpolation and Boltzmann transport (12 atoms, 4 bands, 463 irreducible k-points): 4 s on 4 vCPUs (AMD EPYC).", "Together these used 32 vCPU-minutes."]}}